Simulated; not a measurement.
{"formula": "Sr2AuGa3", "space_group": "Pmm2", "property": "magnetic ground state among collinear orders", "method": {"name": "r²SCAN", "program": "dft", "known_error": "On metals with no moment on V to Ni or in an f shell in our tests, it told rightly whether a magnet has a net moment or is an antiferromagnet in 4 of 7, gave moments to 7 of 18 that have no magnetic order, and made weak magnets' moments several times too large. Its competing phases and elements may have used any of our builds. Put on one zero, their energies agreed within 0.13 meV per atom in nine of ten, but about one magnetic run in fifty ended in another state."}, "notes": ["The moments are spins alone, and a site's is that within a sphere whose radius is about 0.4 of its atom's shortest bond.", "A label such as Ga1 counts that element's sites, in the structure's order.", "The values leave out spin–orbit coupling."], "caution": "Some of these results are doubtful; see the notes after them.", "structure": {"cell": {"a": 4.528, "b": 4.369, "c": 7.765}, "sites": [["Sr", "1a", 0, 0, 0], ["Sr", "1b", 0, 0.5, 0.4965], ["Au", "1c", 0.5, 0, 0.3359], ["Ga", "1c", 0.5, 0, 0.6709], ["Ga", "1d", 0.5, 0.5, 0.1585], ["Ga", "1d", 0.5, 0.5, 0.8306]], "relaxed_in": "r²SCAN", "starting_structure": "a calculated one from the Alexandria database"}, "values": {"magnetic_order": "antiferromagnetic", "kind_of_order_is_decided_in_this_method": true, "net_moment_μB_per_formula_unit": 0.0, "site_moments_μB": {"Ga1": [0.06, -0.06], "Ga2": [0.05, -0.05], "Ga3": [0.06, -0.06]}, "list_of_orders": [{"order": "the ground state's order", "energy_meV_per_magnetic_atom": -7.6}, {"order": "no moments", "energy_meV_per_magnetic_atom": 0}]}, "ground_state": {"method": "r²SCAN", "program": "dft", "energy_above_hull_meV_per_atom": 18}, "notes_on_the_results": {"notes": ["By their coarse meshes of k-points, the list's energies can be several meV off.", "Spins are opposed in all of the Ga1–Ga3 pairs at 2.51 Å and in all of the Ga2–Ga3 pairs at 2.55 Å. Only some starts reach its moments, and DFT often gives such a metal moments that the real one lacks, so this one's may not be real.", "This is the lowest state found from seven collinear starts. The list's distances and energies, per Ga, are from rougher runs with fewer k-points, on the structure relaxed from parallel spins. With the two compared states relaxed and with the full k-points, this state lies 7.0 meV per Ga below the state without moments."]}}